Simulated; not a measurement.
{"formula": "AgCuIn2S4", "space_group": "I-4", "property": "band gap", "method": {"name": "HSE06, without phonons or spin–orbit coupling, but for the values that name the coupling", "program": "dft", "known_error": "In our tests on 80 compounds of Cu or Ag, HSE06 missed the measured gap by 0.35 eV on average, and was usually too narrow."}, "structure": {"cell": {"a": 5.67, "c": 11.361}, "sites": [["Ag", "2a", 0, 0, 0], ["Cu", "2c", 0, 0.5, 0.25], ["In", "2b", 0, 0, 0.5], ["In", "2d", 0, 0.5, 0.75], ["S", "8g", 0.2318, 0.2588, 0.3668]], "relaxed_in": "r²SCAN", "starting_structure": "a calculated one from the Materials Project"}, "values": {"band_gap_eV": 1.25, "gap_type": "direct", "valence_top_at": "Γ", "conduction_bottom_at": "Γ", "least_direct_gap_eV": 1.25, "band_gap_with_spin_orbit_eV": 1.24}, "ground_state": {"method": "r²SCAN", "program": "dft", "energy_above_hull_meV_per_atom": 6, "band_gap_eV": 0.44, "magnetic_order": "none"}, "notes_on_the_results": {"notes": ["The gap with spin–orbit coupling is HSE06's, less the 0.01 eV that the coupling takes from the gap in r²SCAN on this structure."]}, "run_times": {"this_property": ["HSE06 single point (8 atoms, 75 k-points): 30 s on 16 vCPUs (AMD EPYC).", "r²SCAN+SOC single point with band energies (8 atoms, 75 k-points, with a search for the band edges): 50 s on 16 vCPUs (AMD EPYC).", "Together these used 21 vCPU-minutes.", "Of these, the runs added for a study of the band edges with spin–orbit coupling used 13 vCPU-minutes."]}}